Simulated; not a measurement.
{"formula": "Cs3Rb5H8", "space_group": "R-3m", "property": "relaxed structure and formation energy", "method": {"name": "r²SCAN+rVV10", "program": "dft"}, "notes": ["A learned potential took the relaxation's first steps, and DFT finished it. No distortion of lower symmetry was looked for, except any that an order of spins or orbitals brings, so the crystal may be unstable against one.", "The hull is built from a list of measured and predicted phases of these elements, in the same method. Most of those were relaxed by a learned potential and then loosely by DFT, which in a few left the potential's cell as it was.", "The formation energy leaves out zero-point energy, which matters with so much hydrogen.", "A label such as Rb1 counts that element's sites, in the structure's order.", "The formation energy is relative to bcc Cs, bcc Rb and H₂ molecules.", "Our list of phases has no other structure of this formula, so none was compared.", "The gap in r²SCAN+rVV10 is typically 20 to 30% too narrow, by our tests."], "values": {"formation_energy_eV_per_atom": -0.279, "energy_above_hull_meV_per_atom": 8, "cohesive_energy_eV_per_atom": 1.85, "band_gap_eV": 2.51, "gap_is_direct": true, "least_direct_gap_eV": 2.51, "density_g_per_cm3": 3.08, "volume_Å3_per_atom": 28.07, "magnetic_order": "none", "dimensions_of_bonding": 3, "is_polar": false, "nearest_neighbours_Å": {"Rb–H": 2.97, "Cs–H": 3.1}, "neighbours": {"Cs": "6 H (4 at 3.10 and 2 at 3.11 Å) [CsH₆ octahedron]", "Rb1": "6 H at 3.04 Å [RbH₆ octahedron]", "Rb2": "6 H at 3.04 Å [RbH₆ octahedron]", "Rb3": "6 H (2 at 2.97 and 4 at 2.98 Å) [RbH₆ octahedron]", "H1": "3 Rb at 2.97 Å and 3 Cs at 3.11 Å", "H2": "4 Rb (2 at 2.98 and 2 at 3.04 Å) and 2 Cs at 3.10 Å"}, "lowest_mixture_of_other_formulas": [{"formula": "RbH", "space_group": "Fm-3m", "share_of_atoms": 0.625, "formation_energy_eV_per_atom": -0.279, "structure_is_from": "the Materials Project"}, {"formula": "CsH", "space_group": "Pm-3m", "share_of_atoms": 0.375, "formation_energy_eV_per_atom": -0.3, "structure_is_from": "the Materials Project"}], "energy_above_that_mixture_meV_per_atom": 8}, "structure": {"cell": {"a": 8.58, "c": 21.137}, "sites": [["Cs", "9d", 0.5, 0, 0.5], ["Rb", "3a", 0, 0, 0], ["Rb", "3b", 0, 0, 0.5], ["Rb", "9e", 0.5, 0, 0], ["H", "6c", 0, 0, 0.2555], ["H", "18h", 0.1631, 0.8369, 0.5869]], "relaxed_in": "r²SCAN+rVV10", "before_relaxation": {"source": "a calculated one from the Alexandria database", "space_group": "R-3m", "cell": {"a": 8.66, "c": 21.343}, "sites": [["Cs", "9d", 0.5, 0, 0.5], ["Rb", "3a", 0, 0, 0], ["Rb", "3b", 0, 0, 0.5], ["Rb", "9e", 0.5, 0, 0], ["H", "6c", 0, 0, 0.2549], ["H", "18h", 0.1635, 0.8365, 0.5865]]}}, "notes_on_the_results": {"notes": ["The CsH in the mixture lies 7 meV per atom below a measured form, which is in space group Fm-3m (COD 9008622).", "The relaxed crystal is itself among the listed phases, one from Alexandria.", "No moments survive from a start with parallel spins.", "The band gap is direct, at Γ."], "on_the_method": {"known_error": "On compounds with a large volume per atom in our tests, it missed measured formation enthalpies by 0.06 eV per atom and volumes by 1.7% on average. Its competing phases and elements may have used any of our builds. Put on one zero, their energies agreed within 0.13 meV per atom in nine of ten, but about one magnetic run in fifty ended in another state."}}, "run_times": {"relaxation_and_ground_state": ["The learned potential PET-MAD, first guess at the structure, which DFT may not use (16 atoms): 16 s on 4 vCPUs (Intel Xeon).", "r²SCAN+rVV10 single point, 2 runs (16 atoms): 9 s (3×3×3 k-mesh, spin-polarised) and 13 s (108 k-points) on 4 vCPUs.", "r²SCAN+rVV10 relaxation (16 atoms, 3×3×3 k-mesh, 4 steps): 7 s on 16 vCPUs (Intel Xeon).", "r²SCAN+rVV10 single point with band energies (16 atoms, 3×3×3 k-mesh, bands at 35 k-points): 11 s on 16 vCPUs (Intel Xeon).", "r²SCAN+rVV10 single point with band energies (16 atoms, 3×3×3 k-mesh, bands at 3 k-points): 7 s on 4 vCPUs (Intel Xeon).", "Together these used 7.8 vCPU-minutes."]}}